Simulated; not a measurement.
{"formula": "TiFeRhPt", "space_group": "I-4m2", "property": "relaxed structure and formation energy", "method": {"name": "r²SCAN", "program": "dft", "known_error": "On magnetic metals in our tests, it missed measured formation enthalpies by 0.08 eV per atom and volumes by 2% on average. Its competing phases and elements may have used any of our builds. Put on one zero, their energies agreed within 0.13 meV per atom in nine of ten, but about one magnetic run in fifty ended in another state."}, "notes": ["A learned potential took the relaxation's first steps, and DFT finished it. No distortion of lower symmetry was looked for, except any that an order of spins or orbitals brings, so the crystal may be unstable against one.", "The values with spin–orbit coupling rest on a further run, with no atom moved and the spins started along c. All the others leave it out.", "The hull is built from a list of measured and predicted phases of these elements, in the same method. Most of those were relaxed by a learned potential and then loosely by DFT, which in a few left the potential's cell as it was.", "In our tests the cohesive energies of 22 transition metals missed by 0.4 eV per atom on average, and a compound carries its elements' errors in proportion.", "The states at the Fermi level are averaged over about 0.1 eV.", "Our list of phases has no other structure of this formula, so none was compared.", "r²SCAN puts the magnetic metals Cr, Fe and Co too low in energy beside many of their compounds, so one that has been made can seem unstable, most of all where that element is among its competing phases. In our tests, the formation energies of CoSb, Co₂P, Zr₂Co, HfCo₂, FeGe, FeSi and Cr₃Si lay about 0.1 to 0.2 eV per atom above measured ones, but those of Pt's alloys with Cr or Fe (CrPt₃, FePt, FePt₃ and Fe₃Pt) lay about as far below.", "r²SCAN can give a metal moments that are too large, or that the real one lacks, and can choose the wrong order."], "values": {"formation_energy_eV_per_atom": -0.662, "energy_above_hull_meV_per_atom": 32, "cohesive_energy_eV_per_atom": 5.78, "band_gap_eV": 0.0, "states_at_fermi_level_per_eV_per_atom": 0.66, "unenhanced_sommerfeld_coefficient_mJ_per_K2_per_mol_of_atoms": 1.56, "density_g_per_cm3": 11.76, "volume_Å3_per_atom": 14.18, "magnetic_order": "ferromagnetic", "kind_of_order_is_decided_in_this_method": true, "net_moment_μB_per_formula_unit": 3.04, "formation_energy_with_spin_orbit_eV_per_atom": -0.656, "band_gap_with_spin_orbit_eV": 0.0, "states_at_fermi_level_with_spin_orbit_per_eV_per_atom": 0.67, "dimensions_of_bonding": 3, "is_polar": false, "nearest_neighbours_Å": {"Fe–Rh": 2.69, "Ti–Pt": 2.69, "Ti–Rh": 2.69}, "neighbours": {"Ti": "4 Rh at 2.69 Å, 4 Pt at 2.69 Å and 4 Fe at 2.79 Å [cuboctahedron]", "Fe": "4 Rh at 2.69 Å, 4 Pt at 2.69 Å and 4 Ti at 2.79 Å [cuboctahedron]", "Rh": "4 Ti at 2.69 Å, 4 Fe at 2.69 Å and 4 Pt at 2.79 Å [cuboctahedron]", "Pt": "4 Ti at 2.69 Å, 4 Fe at 2.69 Å and 4 Rh at 2.79 Å [cuboctahedron]"}, "shortest_distances_of_other_pairs_Å": {"Ti–Ti": 3.94, "Fe–Fe": 3.94, "Rh–Rh": 3.94, "Pt–Pt": 3.94}, "lowest_mixture_of_other_formulas": [{"formula": "TiFePt2", "space_group": "I4/mmm", "share_of_atoms": 0.5, "formation_energy_eV_per_atom": -0.775, "structure_is_from": "Alexandria"}, {"formula": "Ti3Rh5", "space_group": "Pbam", "share_of_atoms": 0.333, "formation_energy_eV_per_atom": -0.838, "structure_is_from": "the Materials Project"}, {"formula": "Fe3Rh", "space_group": "P4/mmm", "share_of_atoms": 0.167, "formation_energy_eV_per_atom": -0.165, "structure_is_from": "Alexandria"}], "energy_above_that_mixture_meV_per_atom": 32}, "structure": {"cell": {"a": 3.944, "c": 7.293}, "sites": [["Ti", "2a", 0, 0, 0], ["Fe", "2b", 0, 0, 0.5], ["Rh", "2c", 0, 0.5, 0.25], ["Pt", "2d", 0, 0.5, 0.75]], "relaxed_in": "r²SCAN", "before_relaxation": {"source": "a calculated one from the Alexandria database", "space_group": "I-4m2", "cell": {"a": 3.943, "c": 7.387}, "sites": [["Ti", "2a", 0, 0, 0], ["Fe", "2b", 0, 0, 0.5], ["Rh", "2c", 0, 0.5, 0.25], ["Pt", "2d", 0, 0.5, 0.75]]}}, "notes_on_the_results": {"notes": ["The formation energy is relative to ω-Ti (lower in r²SCAN than its usual form), ferromagnetic bcc Fe, fcc Rh and fcc Pt."]}, "run_times": {"relaxation_and_ground_state": ["The learned potential PET-OMat, first guess at the structure, which DFT may not use (4 atoms): 10 s on 4 vCPUs (AMD EPYC).", "r²SCAN single point (4 atoms, 147 k-points, spin-polarised): 14 s on 4 vCPUs (AMD EPYC).", "r²SCAN relaxation (4 atoms, 800 k-points, spin-polarised, 6 steps): 26 s on 4 vCPUs (AMD EPYC).", "r²SCAN relaxation, 3 runs (spin-polarised): from 20 s (4 atoms, 3,888 k-points, 4 steps) to 36 s (8 atoms, 810 k-points, 4 steps) on 16 vCPUs (AMD EPYC), summing to 78 s.", "r²SCAN single point, 10 runs (light settings): from 7 s (4 atoms, 800 k-points) to 43 s (16 atoms, 200 k-points, spin-polarised) on 4 vCPUs (AMD EPYC), summing to 3.1 min.", "r²SCAN single point, 3 runs (spin-polarised): from 13 s (8 atoms, 500 k-points, light settings) to 22 s (16 atoms, 256 k-points, light settings) on 16 vCPUs (AMD EPYC), summing to 50 s.", "r²SCAN single point with band energies (4 atoms, 3,888 k-points, bands at 301 k-points, spin-polarised): 18 s on 16 vCPUs (AMD EPYC).", "r²SCAN single point with density of states (4 atoms, 15×15×15 k-mesh, spin-polarised): 15 s on 16 vCPUs (AMD EPYC).", "r²SCAN+SOC single point with density of states (4 atoms, 15×15×15 k-mesh): 33 s on 16 vCPUs (AMD EPYC).", "Together these used 68 vCPU-minutes."]}}